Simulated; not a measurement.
{"formula": "YVRh2Sb2", "space_group": "Pmn2_1", "property": "electric field gradients and quadrupole couplings", "method": {"name": "r²SCAN", "program": "dft", "known_error": "In our tests on 74 crystals, 83 quadrupole couplings of various elements lay typically 10% from the measured ones, and within 25% four times in five, though small ones can be far off."}, "notes": ["The gradients are for atoms at rest. Vzz is the tensor's principal value of largest size. A coupling is the size of eQVzz/h, for the isotope's tabulated quadrupole moment Q (Stone, IAEA, INDC(NDS)-0833, 2021). A site's number counts its element's sites in the structure's order.", "Spin–orbit coupling is left out, which can move the gradients at and beside Sb. In our tests it moved some heavy elements' by next to nothing, and Bi's in Bi₂Se₃ by over half."], "caution": "Some of these results are doubtful; see the notes after them.", "structure": {"cell": {"a": 4.444, "b": 8.84, "c": 6.272}, "sites": [["Y", "2a", 0, 0.1236, 0], ["V", "2a", 0, 0.6173, 0.0228], ["Rh", "2a", 0, 0.3943, 0.2793], ["Rh", "2a", 0, 0.8377, 0.2289], ["Sb", "2a", 0, 0.1336, 0.4953], ["Sb", "2a", 0, 0.6213, 0.5372]], "relaxed_in": "r²SCAN", "starting_structure": "a calculated one from the Open Quantum Materials Database"}, "values": {"sites": {"Y": {"Vzz_1e21_V_per_m2": -2.12, "asymmetry": 0.23}, "V": {"Vzz_1e21_V_per_m2": -1.0, "asymmetry": 0.12, "isotope": "51V", "quadrupole_coupling_size_MHz": 1.25, "highest_NQR_line_MHz": 0.268}, "Rh1": {"Vzz_1e21_V_per_m2": -4.71, "asymmetry": 0.01}, "Rh2": {"Vzz_1e21_V_per_m2": 16.4, "asymmetry": 0.21}, "Sb1": {"Vzz_1e21_V_per_m2": -7.28, "asymmetry": 0.96, "Vzz_axis": "at 48° to its shortest bond (to Rh)", "isotope": "121Sb", "quadrupole_coupling_size_MHz": 95.5, "highest_NQR_line_MHz": 25.4}, "Sb2": {"Vzz_1e21_V_per_m2": 4.33, "asymmetry": 0.81, "Vzz_axis": "along c", "isotope": "121Sb", "quadrupole_coupling_size_MHz": 56.9, "highest_NQR_line_MHz": 15.5}}}, "ground_state": {"method": "r²SCAN", "program": "dft", "energy_above_hull_meV_per_atom": 0, "magnetic_order": "none"}, "notes_on_the_results": {"notes": ["By Löwdin's projections, Sb1's p orbital along the axis of Vzz holds 1.26 electrons, and the two across it 1.23 each on average; Sb2's p orbital along the axis of Vzz holds 1.20 electrons, and the two across it 1.22 each on average. These counts move charge from anions to cations, so they compare only between sites with like neighbours, and to about 0.03 electron. In our tests an imbalance of under 0.2 electron followed the gradient poorly.", "Where the asymmetry is near 1, Vzz's sign and axis say little.", "The remaining notes are on the crystal's structure and ground state.", "In r²SCAN, a gap as narrow as this crystal's is often half the real one, or less."]}, "run_times": {"this_property": ["r²SCAN single point with electric field gradients (12 atoms, 144 k-points): 40 s on 4 vCPUs (Intel Xeon).", "r²SCAN single point (12 atoms, 144 k-points): 75 s on 4 vCPUs (Intel Xeon).", "Together these used 7.7 vCPU-minutes."]}}